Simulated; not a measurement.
{"formula": "RbSr3Cu4Cl12", "space_group": "R32", "property": "plasma frequency and Fermi velocity", "method": {"name": "r²SCAN+U+rVV10 (U = 3 eV on Cu)", "program": "The DFT code and BoltzTraP2 26.3.1", "known_error": "In our tests on 28 metals, its plasma frequencies missed the measured ones by 13% in the median and were mostly too high, most of all in the magnets Fe and FeSn, at 1.7 and 2.6 times the measured."}, "notes": ["BoltzTraP2 interpolated the bands from 146 irreducible k-points. The sums over the Fermi surface are at 300 K, without spin–orbit coupling. The plasma frequency is Drude's, unscreened. All electrons are taken to have one mean free path λ, which isn't calculated. Correlations that make electrons heavier are left out.", "These figures depend on the U, and this method can leave a real Mott insulator metallic.", "These are the figures of the magnetic order that is given, and can change much with that order.", "The remaining notes are on the crystal's structure and ground state.", "r²SCAN+U+rVV10 can choose the wrong magnetic order, or give one to a crystal that really has none."], "caution": "Some of these results are doubtful; see the notes after them.", "values": {"plasma_frequency_eV": 0.26, "rms_fermi_velocity_1e5_m_per_s": 0.3, "resistivity_times_mean_free_path_1e-16_ohm_m2": 250, "lowest_plasma_frequency_eV": 0.16, "highest_plasma_frequency_eV": 0.29, "resistivity_times_mean_free_path_along_best_axis_1e-16_ohm_m2": 200, "resistivity_times_mean_free_path_along_worst_axis_1e-16_ohm_m2": 498, "spin_polarisation_of_current_percent": -100}, "structure": {"cell": {"a": 14.366, "c": 10.372}, "sites": [["Rb", "3a", 0, 0, 0], ["Sr", "9d", 0.5516, 0, 0], ["Cu", "3b", 0, 0, 0.5], ["Cu", "9e", 0.4355, 0, 0.5], ["Cl", "9e", 0.594, 0, 0.5], ["Cl", "9e", 0.846, 0, 0.5], ["Cl", "18f", 0.0326, 0.2015, 0.1819]], "relaxed_in": "r²SCAN+U+rVV10 (U = 3 eV on Cu)", "starting_structure": "a calculated one from the Alexandria database"}, "ground_state": {"method": "r²SCAN+U+rVV10", "program": "dft", "energy_above_hull_meV_per_atom": 129, "magnetic_order": "ferromagnetic", "kind_of_order_is_decided_in_this_method": false}, "notes_on_the_results": {"notes": ["The plasma frequency is 0.29 eV in the ab plane and 0.16 along c, with a root mean square of 0.26.", "The resistivity times λ is 200 × 10⁻¹⁶ Ω m² in the ab plane and 498 along c, with a harmonic mean of 250.", "The mean plasma frequency is 0.00 eV for the majority spin and 0.26 eV for the minority spin, which add in squares. In these sums the two spins have 0.00 and 0.87 states per eV and atom. With one relaxation time, the current's spin polarisation is 100%, in favour of the minority spin.", "A plasma frequency under 0.2 eV may be mostly the k-mesh's noise.", "The remaining notes are on the crystal's structure and ground state.", "The magnetic order is undecided, since the lowest states are too close to rank with confidence.", "The ground state's Fermi level lies less than 0.1 eV below a gap of about 3.6 eV, with 1 hole between them for every 20 atoms. A functional without exact exchange, or a high symmetry, can spread out a carrier that the real crystal traps.", "The crystal comes out as a metal with its U, which suits insulators: a U favours moments, and an order of charges or orbitals that would open a gap can be missed."]}, "run_times": {"this_property": ["r²SCAN+U+rVV10 single point with band energies, 5 runs (20 atoms, 6×6×6 k-mesh, spin-polarised): from 1.9 min (bands at 26 k-points) to 5.8 min (bands at 320 k-points) on 16 vCPUs (Intel Xeon), summing to 21 min.", "BoltzTraP2, band interpolation and Boltzmann transport, 3 runs (20 atoms, 7 bands): from 2 s (55 irreducible k-points) to 3 s (26 irreducible k-points) on 4 vCPUs (AMD EPYC), summing to 7 s.", "Together these used 5.5 vCPU-hours."]}}